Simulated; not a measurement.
{"material": "amorphous Ti₁O₁.₇₁N₀.₁₉ on InAs", "family": "amorphous insulators on silicon, germanium and other cubic channels", "design": {"channel": "InAs", "host": "Ti", "guest": null, "share": 0.4, "nitrogen": 0.1}, "what": "one periodic stack of amorphous Ti₁O₁.₇₁N₀.₁₉ and InAs(001), with two interfaces", "formula": "In48Ti55As40N12O104", "method": "A stack is periodic, with two abrupt interfaces on InAs(001), and has no native oxide, interlayer, hydrogen or fixed charge. Both of the channel's faces end in In. The insulator has just enough extra anions to take the electrons of the faces' cut bonds. The insulator was melted and quenched between the faces by the learned potential PET-MAD, with every mass set to 25 u, under restraints that keep the channel whole, its back bonds free of anions, the anions apart and the film unpolarised. Then r²SCAN relaxed it for up to about eight steps at one k-point, with the channel's inner planes held, and lined up the two sides by the potentials at their atoms. The insulator's edges are medians over 6 cells of the glass alone, which PET-MAD quenched and r²SCAN relaxed. They are from PBE0 with 1/ε∞ of exact exchange, in one snapshot of PET-MAD's zero-point and 300 K vibrations. The channel's edges are HSE06's at r²SCAN's lattice, with the valence edge raised as spin–orbit coupling raises r²SCAN's. The code is our DFT code, but for the channel's lattice and spin–orbit shift and the glass's ε∞, which are VASP's.", "check_against_measurements": {"summary": "This method failed its check, against internal photoemission from one group on 12 channels and photoemission from seven groups on silicon. Between channels, a change in the insulator's conduction edge over the channel's valence edge was 0.68 eV off (root mean square), where 0.5 was allowed and predicting no change gives 0.70. A change of insulator was 0.69 eV off for electrons, against 0.64, and 0.87 for holes, against 0.92. Without silica, both were about twice as far off as predicting no change. Against internal photoemission, the conduction edges of insulators other than silica lay 0.5 eV too low on silicon, on average, and 0.5 eV too high on germanium. Barriers for holes were 0.7 eV too high on average, and Al₂O₃'s and HfO₂'s on silicon 0.9 to 2.3 eV too high. Nine of the alloy channels weren't compared, SiGe among them. The channel's gap, which the barrier for electrons subtracts, is unchecked, as are the density, the permittivity and the bonds.", "properties": {}}, "caveats": ["The potential feels no long-range field, and it sets where the ions near the interface end up, and so the interface's dipole. Melting eight pairs again in r²SCAN moved their mean barriers by up to 0.7 eV, and the standard errors leave that out.", "A stack has a gap if r²SCAN gives it over 0.3 eV at its one k-point. The others are averaged in, and the mean is unsound if they are the majority.", "By our own rule, a cell is partly crystallised if its cations' strongest Bragg peak is over half a perfect crystal's. Glassy ones have 0.15 to 0.4 of it, and some lie between.", "The hybrid's gaps of these glasses can miss those of real films by about 2 eV either way. Silica's is 9.9 eV against a measured 8.9 (Afanas'ev and Stesmans, 2000)."], "this_stack": {"electron_barrier_ev": 1.392, "hole_barrier_ev": 2.282, "r2scan_gap_at_one_k_point_ev": 0.833}, "mean_of_all_stacks": {"electron_barrier_ev": 1.742, "hole_barrier_ev": 1.933, "percent_with_a_gap": 100.0}, "partly_crystallised": false, "strongest_bragg_peak_of_the_cations": 0.173, "mean_atom_of_the_channel_faces": {"bonds_to_insulator_anions": 2.562, "bonds_to_insulator_cations": 0.312, "bonds_along_the_face": 0.0, "share_with_under_four_bonds": 0.0}, "largest_force_left_ev_angstrom": 0.616, "quench_ps": 14.4, "structure_from_learned_potential": {"lattice_angstrom": [[12.219, 0.0, 0.0], [0.0, 12.219, 0.0], [0.0, 0.0, 33.598]], "sites_fractional": [["In", 0.9653, 0.9792, 0.466], ["In", 0.2528, 0.2435, 0.458], ["In", 0.9987, 0.5283, 0.4491], ["In", 0.2513, 0.7641, 0.4633], ["In", 0.458, 0.007, 0.4571], ["In", 0.7689, 0.2814, 0.4489], ["In", 0.4896, 0.4767, 0.4534], ["In", 0.7619, 0.7628, 0.443], ["As", 0.1241, 0.3762, 0.4144], ["As", 0.3679, 0.133, 0.4032], ["As", 0.1257, 0.886, 0.4133], ["As", 0.3735, 0.6288, 0.4155], ["As", 0.6216, 0.3746, 0.4042], ["As", 0.8773, 0.123, 0.4131], ["As", 0.614, 0.8864, 0.4107], ["As", 0.8795, 0.6345, 0.3981], ["In", 0.0017, 0.2498, 0.3654], ["In", 0.2457, 0.9966, 0.363], ["In", 0.0163, 0.7645, 0.3625], ["In", 0.2516, 0.5022, 0.3663], ["In", 0.4997, 0.2482, 0.3603], ["In", 0.7473, 0.0009, 0.3649], ["In", 0.5021, 0.7495, 0.3657], ["In", 0.7501, 0.5005, 0.361], ["As", 0.125, 0.125, 0.3182], ["As", 0.375, 0.375, 0.3182], ["As", 0.125, 0.625, 0.3182], ["As", 0.375, 0.875, 0.3182], ["As", 0.625, 0.125, 0.3182], ["As", 0.875, 0.375, 0.3182], ["As", 0.625, 0.625, 0.3182], ["As", 0.875, 0.875, 0.3182], ["In", 0.0, 0.0, 0.2728], ["In", 0.25, 0.25, 0.2728], ["In", 0.0, 0.5, 0.2728], ["In", 0.25, 0.75, 0.2728], ["In", 0.5, 0.0, 0.2728], ["In", 0.75, 0.25, 0.2728], ["In", 0.5, 0.5, 0.2728], ["In", 0.75, 0.75, 0.2728], ["As", 0.125, 0.375, 0.2273], ["As", 0.375, 0.125, 0.2273], ["As", 0.125, 0.875, 0.2273], ["As", 0.375, 0.625, 0.2273], ["As", 0.625, 0.375, 0.2273], ["As", 0.875, 0.125, 0.2273], ["As", 0.625, 0.875, 0.2273], ["As", 0.875, 0.625, 0.2273], ["In", 0.0, 0.25, 0.1818], ["In", 0.25, 0.0, 0.1818], ["In", 0.0, 0.75, 0.1818], ["In", 0.25, 0.5, 0.1818], ["In", 0.5, 0.25, 0.1818], ["In", 0.75, 0.0, 0.1818], ["In", 0.5, 0.75, 0.1818], ["In", 0.75, 0.5, 0.1818], ["As", 0.125, 0.125, 0.1364], ["As", 0.375, 0.375, 0.1364], ["As", 0.125, 0.625, 0.1364], ["As", 0.375, 0.875, 0.1364], ["As", 0.625, 0.125, 0.1364], ["As", 0.875, 0.375, 0.1364], ["As", 0.625, 0.625, 0.1364], ["As", 0.875, 0.875, 0.1364], ["In", 0.9987, 0.9978, 0.0881], ["In", 0.25, 0.2498, 0.0935], ["In", 0.9956, 0.5033, 0.0907], ["In", 0.2466, 0.7543, 0.0891], ["In", 0.4893, 0.0099, 0.0941], ["In", 0.7564, 0.2491, 0.088], ["In", 0.4998, 0.5006, 0.0897], ["In", 0.752, 0.7502, 0.0916], ["As", 0.1241, 0.3708, 0.049], ["As", 0.3558, 0.117, 0.0487], ["As", 0.128, 0.8791, 0.0404], ["As", 0.3743, 0.6285, 0.0416], ["As", 0.6218, 0.3732, 0.0432], ["As", 0.8874, 0.1293, 0.0391], ["As", 0.6226, 0.8871, 0.0548], ["As", 0.8784, 0.6318, 0.0441], ["In", 0.0422, 0.2442, 0.993], ["In", 0.2291, 0.0192, 0.9873], ["In", 0.0296, 0.7265, 0.9974], ["In", 0.2618, 0.4738, 0.0031], ["In", 0.4932, 0.2286, 0.0054], ["In", 0.7341, 0.0097, 0.0043], ["In", 0.4857, 0.7891, 0.0066], ["In", 0.7217, 0.5335, 0.0041], ["Ti", 0.9966, 0.7267, 0.5096], ["O", 0.9309, 0.2966, 0.9534], ["O", 0.3188, 0.0926, 0.4878], ["O", 0.8121, 0.1583, 0.7296], ["O", 0.1217, 0.5829, 0.9813], ["O", 0.3683, 0.9803, 0.8271], ["Ti", 0.9652, 0.9692, 0.8234], ["O", 0.6426, 0.677, 0.9853], ["Ti", 0.5704, 0.5333, 0.6903], ["O", 0.8337, 0.0935, 0.5837], ["O", 0.4164, 0.1364, 0.706], ["O", 0.7927, 0.7036, 0.7388], ["O", 0.4296, 0.2568, 0.7896], ["O", 0.3408, 0.2115, 0.5859], ["O", 0.9905, 0.8762, 0.5358], ["O", 0.4235, 0.6674, 0.7629], ["O", 0.2038, 0.5228, 0.7493], ["O", 0.7319, 0.5792, 0.6805], ["O", 0.9424, 0.5567, 0.7076], ["O", 0.7388, 0.9266, 0.7223], ["O", 0.1609, 0.818, 0.8714], ["N", 0.6268, 0.3904, 0.6724], ["O", 0.8264, 0.0133, 0.5104], ["Ti", 0.2616, 0.0628, 0.7035], ["Ti", 0.7114, 0.1239, 0.6097], ["Ti", 0.3078, 0.2713, 0.9409], ["O", 0.8153, 0.3138, 0.8045], ["Ti", 0.2429, 0.9739, 0.7987], ["O", 0.9551, 0.9266, 0.8738], ["Ti", 0.6984, 0.0929, 0.5184], ["Ti", 0.4792, 0.1243, 0.5695], ["Ti", 0.2476, 0.7271, 0.6354], ["O", 0.6973, 0.639, 0.4785], ["O", 0.1071, 0.0092, 0.8171], ["Ti", 0.6151, 0.8848, 0.595], ["O", 0.9083, 0.0322, 0.6762], ["O", 0.4206, 0.3712, 0.6357], ["Ti", 0.872, 0.9509, 0.5624], ["O", 0.1386, 0.4916, 0.5358], ["O", 0.7052, 0.2822, 0.59], ["Ti", 0.6657, 0.773, 0.8481], ["O", 0.8715, 0.5395, 0.7858], ["O", 0.5809, 0.6642, 0.8248], ["O", 0.1324, 0.966, 0.9406], ["N", 0.878, 0.7912, 0.6747], ["Ti", 0.5304, 0.4116, 0.7706], ["O", 0.4132, 0.859, 0.4851], ["Ti", 0.2102, 0.0337, 0.5202], ["Ti", 0.8429, 0.3646, 0.5809], ["Ti", 0.7407, 0.7256, 0.685], ["Ti", 0.1036, 0.5862, 0.718], ["O", 0.1971, 0.594, 0.8983], ["Ti", 0.1324, 0.3267, 0.657], ["O", 0.7243, 0.2453, 0.5099], ["N", 0.8213, 0.3904, 0.7162], ["O", 0.9904, 0.2767, 0.6728], ["Ti", 0.1154, 0.5149, 0.9322], ["O", 0.039, 0.8935, 0.7126], ["Ti", 0.5664, 0.6764, 0.7718], ["O", 0.363, 0.2973, 0.888], ["O", 0.1705, 0.0104, 0.5781], ["O", 0.3141, 0.6901, 0.5223], ["O", 0.2287, 0.8445, 0.7723], ["O", 0.2564, 0.2648, 0.6744], ["O", 0.5858, 0.3766, 0.8313], ["N", 0.0968, 0.7068, 0.558], ["O", 0.0969, 0.6701, 0.4747], ["O", 0.0129, 0.7629, 0.9385], ["O", 0.1916, 0.6865, 0.6904], ["O", 0.0941, 0.4594, 0.6765], ["Ti", 0.8634, 0.3937, 0.9231], ["N", 0.2775, 0.824, 0.5915], ["Ti", 0.7719, 0.5308, 0.4997], ["Ti", 0.3228, 0.5652, 0.7806], ["Ti", 0.382, 0.8362, 0.5376], ["O", 0.6864, 0.7425, 0.8993], ["N", 0.5229, 0.1731, 0.6285], ["Ti", 0.3646, 0.2225, 0.6378], ["Ti", 0.8049, 0.5401, 0.7393], ["N", 0.2103, 0.2713, 0.5219], ["O", 0.7731, 0.3028, 0.8885], ["Ti", 0.3031, 0.9736, 0.6018], ["O", 0.5008, 0.9133, 0.7073], ["Ti", 0.5071, 0.0502, 0.6683], ["O", 0.8401, 0.4347, 0.4652], ["Ti", 0.8736, 0.1978, 0.7795], ["Ti", 0.0633, 0.8743, 0.9093], ["O", 0.1187, 0.1026, 0.6889], ["O", 0.25, 0.9204, 0.6961], ["O", 0.9078, 0.8144, 0.4717], ["Ti", 0.1041, 0.853, 0.5785], ["Ti", 0.9291, 0.7923, 0.7387], ["Ti", 0.7109, 0.2892, 0.7054], ["O", 0.6411, 0.785, 0.641], ["O", 0.4075, 0.4584, 0.8016], ["O", 0.4658, 0.9933, 0.8996], ["O", 0.0195, 0.6392, 0.8431], ["O", 0.9858, 0.481, 0.9112], ["O", 0.3752, 0.7504, 0.6607], ["Ti", 0.988, 0.1484, 0.7035], ["O", 0.3794, 0.9318, 0.9817], ["O", 0.5928, 0.0902, 0.98], ["Ti", 0.7601, 0.0472, 0.6909], ["Ti", 0.6848, 0.7878, 0.9511], ["O", 0.3358, 0.0665, 0.6474], ["Ti", 0.5823, 0.3296, 0.627], ["O", 0.2578, 0.6384, 0.819], ["O", 0.7567, 0.867, 0.5742], ["Ti", 0.4587, 0.2891, 0.8451], ["O", 0.5797, 0.7007, 0.7075], ["Ti", 0.6231, 0.3475, 0.5385], ["Ti", 0.2152, 0.6127, 0.5535], ["Ti", 0.603, 0.9451, 0.7477], ["Ti", 0.5083, 0.7973, 0.6708], ["O", 0.6144, 0.9141, 0.847], ["Ti", 0.1638, 0.8122, 0.7258], ["O", 0.5619, 0.8698, 0.9563], ["O", 0.38, 0.362, 0.4794], ["O", 0.7665, 0.4573, 0.5505], ["O", 0.9606, 0.3235, 0.5531], ["O", 0.9699, 0.9288, 0.6048], ["O", 0.1892, 0.1842, 0.9673], ["O", 0.6101, 0.0895, 0.7092], ["Ti", 0.8784, 0.6079, 0.8346], ["Ti", 0.9268, 0.4291, 0.6783], ["Ti", 0.4793, 0.012, 0.9522], ["O", 0.3981, 0.1489, 0.9526], ["O", 0.7868, 0.8814, 0.9682], ["Ti", 0.159, 0.6772, 0.8566], ["O", 0.1476, 0.3377, 0.6049], ["O", 0.3813, 0.3518, 0.979], ["O", 0.0872, 0.0663, 0.4952], ["O", 0.4886, 0.9288, 0.6318], ["Ti", 0.5022, 0.0128, 0.8487], ["O", 0.5593, 0.4363, 0.5859], ["N", 0.6024, 0.2876, 0.7466], ["O", 0.0078, 0.1947, 0.7544], ["O", 0.4992, 0.5764, 0.6452], ["N", 0.0523, 0.7077, 0.747], ["O", 0.5252, 0.1653, 0.8538], ["O", 0.642, 0.5321, 0.757], ["O", 0.6839, 0.0023, 0.6437], ["O", 0.5509, 0.0514, 0.7822], ["O", 0.1987, 0.3954, 0.945], ["O", 0.7736, 0.4713, 0.952], ["N", 0.3867, 0.9969, 0.5571], ["Ti", 0.3568, 0.3225, 0.532], ["O", 0.8014, 0.7321, 0.83], ["O", 0.4695, 0.4672, 0.7238], ["O", 0.8746, 0.0878, 0.8133], ["Ti", 0.1118, 0.3522, 0.5515], ["O", 0.2814, 0.5973, 0.6072], ["O", 0.6061, 0.8219, 0.7751], ["Ti", 0.7369, 0.3734, 0.8457], ["O", 0.6103, 0.4473, 0.4992], ["O", 0.2642, 0.0684, 0.7572], ["N", 0.6202, 0.0498, 0.568], ["Ti", 0.5022, 0.1735, 0.7528], ["O", 0.905, 0.6086, 0.5086], ["O", 0.5223, 0.8152, 0.5625], ["O", 0.1061, 0.8084, 0.635], ["O", 0.6042, 0.0613, 0.4822], ["O", 0.7429, 0.1973, 0.6598], ["Ti", 0.4239, 0.4951, 0.6064], ["O", 0.8819, 0.4333, 0.6261], ["O", 0.217, 0.8845, 0.5147], ["O", 0.3571, 0.4549, 0.5576], ["N", 0.5057, 0.2488, 0.5375], ["O", 0.8015, 0.5016, 0.8619], ["Ti", 0.9794, 0.8876, 0.6593], ["O", 0.9243, 0.8763, 0.7829]]}, "structure_after_r2scan": {"lattice_angstrom": [[12.219, 0.0, 0.0], [0.0, 12.219, 0.0], [0.0, 0.0, 33.598]], "sites_fractional": [["In", 0.9825, 0.9849, 0.4692], ["In", 0.2174, 0.2231, 0.4621], ["In", 0.0008, 0.524, 0.4452], ["In", 0.2392, 0.7476, 0.4618], ["In", 0.4765, 0.001, 0.4536], ["In", 0.7776, 0.291, 0.4525], ["In", 0.5096, 0.4987, 0.451], ["In", 0.7679, 0.7655, 0.4438], ["As", 0.127, 0.3737, 0.4135], ["As", 0.36, 0.1308, 0.4089], ["As", 0.1227, 0.882, 0.4138], ["As", 0.3779, 0.6363, 0.4138], ["As", 0.6271, 0.3725, 0.4054], ["As", 0.8842, 0.1285, 0.4163], ["As", 0.6243, 0.8893, 0.409], ["As", 0.8782, 0.6343, 0.3977], ["In", 0.0016, 0.2511, 0.3651], ["In", 0.2459, 0.9962, 0.3641], ["In", 0.0142, 0.7637, 0.362], ["In", 0.2558, 0.5033, 0.3664], ["In", 0.4956, 0.2454, 0.3631], ["In", 0.7559, 0.0087, 0.3649], ["In", 0.5051, 0.7552, 0.3646], ["In", 0.749, 0.4992, 0.3609], ["As", 0.125, 0.125, 0.3182], ["As", 0.375, 0.375, 0.3182], ["As", 0.125, 0.625, 0.3182], ["As", 0.375, 0.875, 0.3182], ["As", 0.625, 0.125, 0.3182], ["As", 0.875, 0.375, 0.3182], ["As", 0.625, 0.625, 0.3182], ["As", 0.875, 0.875, 0.3182], ["In", 0.0, 0.0, 0.2728], ["In", 0.25, 0.25, 0.2728], ["In", 0.0, 0.5, 0.2728], ["In", 0.25, 0.75, 0.2728], ["In", 0.5, 0.0, 0.2728], ["In", 0.75, 0.25, 0.2728], ["In", 0.5, 0.5, 0.2728], ["In", 0.75, 0.75, 0.2728], ["As", 0.125, 0.375, 0.2273], ["As", 0.375, 0.125, 0.2273], ["As", 0.125, 0.875, 0.2273], ["As", 0.375, 0.625, 0.2273], ["As", 0.625, 0.375, 0.2273], ["As", 0.875, 0.125, 0.2273], ["As", 0.625, 0.875, 0.2273], ["As", 0.875, 0.625, 0.2273], ["In", 0.0, 0.25, 0.1818], ["In", 0.25, 0.0, 0.1818], ["In", 0.0, 0.75, 0.1818], ["In", 0.25, 0.5, 0.1818], ["In", 0.5, 0.25, 0.1818], ["In", 0.75, 0.0, 0.1818], ["In", 0.5, 0.75, 0.1818], ["In", 0.75, 0.5, 0.1818], ["As", 0.125, 0.125, 0.1364], ["As", 0.375, 0.375, 0.1364], ["As", 0.125, 0.625, 0.1364], ["As", 0.375, 0.875, 0.1364], ["As", 0.625, 0.125, 0.1364], ["As", 0.875, 0.375, 0.1364], ["As", 0.625, 0.625, 0.1364], ["As", 0.875, 0.875, 0.1364], ["In", 0.9996, 0.9956, 0.0884], ["In", 0.2523, 0.2475, 0.0932], ["In", 0.9968, 0.5018, 0.0906], ["In", 0.2489, 0.7512, 0.0887], ["In", 0.492, 0.007, 0.0938], ["In", 0.7568, 0.2475, 0.0881], ["In", 0.501, 0.498, 0.0894], ["In", 0.7537, 0.7485, 0.0915], ["As", 0.1237, 0.3671, 0.0495], ["As", 0.356, 0.1117, 0.0487], ["As", 0.1287, 0.8757, 0.0409], ["As", 0.3747, 0.6229, 0.0407], ["As", 0.621, 0.3678, 0.0428], ["As", 0.8852, 0.1239, 0.0394], ["As", 0.6226, 0.8824, 0.0542], ["As", 0.8779, 0.6281, 0.0439], ["In", 0.0421, 0.2358, 0.9951], ["In", 0.2313, 0.0137, 0.9877], ["In", 0.0314, 0.7199, 0.9982], ["In", 0.2623, 0.4658, 0.003], ["In", 0.494, 0.22, 0.0046], ["In", 0.7326, 0.0039, 0.0031], ["In", 0.4891, 0.7811, 0.006], ["In", 0.7201, 0.5292, 0.0046], ["Ti", 0.9916, 0.7336, 0.511], ["O", 0.9248, 0.2871, 0.9572], ["O", 0.3613, 0.1081, 0.5006], ["O", 0.8087, 0.1566, 0.7304], ["O", 0.119, 0.5734, 0.9822], ["O", 0.3673, 0.9828, 0.8229], ["Ti", 0.9648, 0.9673, 0.8267], ["O", 0.6401, 0.6731, 0.9856], ["Ti", 0.5684, 0.5396, 0.6864], ["O", 0.8194, 0.1005, 0.5817], ["O", 0.4115, 0.1124, 0.7146], ["O", 0.7943, 0.7052, 0.7377], ["O", 0.4207, 0.2302, 0.7955], ["O", 0.3412, 0.1687, 0.5824], ["O", 0.0, 0.8929, 0.5347], ["O", 0.4163, 0.6699, 0.7638], ["O", 0.2, 0.5223, 0.75], ["O", 0.7291, 0.5816, 0.6804], ["O", 0.9417, 0.554, 0.7052], ["O", 0.739, 0.9261, 0.7212], ["O", 0.1619, 0.8088, 0.8726], ["N", 0.6209, 0.3927, 0.671], ["O", 0.837, 0.0238, 0.5106], ["Ti", 0.2566, 0.0704, 0.7043], ["Ti", 0.6953, 0.1289, 0.6088], ["Ti", 0.3066, 0.2626, 0.941], ["O", 0.8126, 0.3109, 0.804], ["Ti", 0.2359, 0.9759, 0.7984], ["O", 0.9519, 0.9202, 0.8761], ["Ti", 0.7043, 0.1001, 0.5207], ["Ti", 0.4572, 0.1263, 0.5479], ["Ti", 0.2434, 0.7289, 0.6377], ["O", 0.6939, 0.6424, 0.477], ["O", 0.1075, 0.0077, 0.823], ["Ti", 0.6134, 0.884, 0.5965], ["O", 0.9031, 0.0328, 0.6762], ["O", 0.4089, 0.3713, 0.6263], ["Ti", 0.874, 0.9616, 0.5623], ["O", 0.1296, 0.495, 0.5512], ["O", 0.6966, 0.2881, 0.5916], ["Ti", 0.6628, 0.7655, 0.8485], ["O", 0.879, 0.5386, 0.783], ["O", 0.5709, 0.6635, 0.8252], ["O", 0.1341, 0.9584, 0.9411], ["N", 0.8748, 0.7921, 0.6729], ["Ti", 0.5388, 0.4215, 0.7697], ["O", 0.4464, 0.856, 0.4857], ["Ti", 0.2387, 0.024, 0.5215], ["Ti", 0.8415, 0.3618, 0.5815], ["Ti", 0.7401, 0.7281, 0.6854], ["Ti", 0.0996, 0.5816, 0.7179], ["O", 0.1934, 0.5863, 0.8996], ["Ti", 0.1357, 0.2956, 0.6633], ["O", 0.7246, 0.2527, 0.5126], ["N", 0.8147, 0.3912, 0.7151], ["O", 0.9741, 0.2689, 0.6738], ["Ti", 0.1122, 0.5056, 0.9332], ["O", 0.0313, 0.8975, 0.7135], ["Ti", 0.5604, 0.6766, 0.772], ["O", 0.3649, 0.2872, 0.8887], ["O", 0.1796, 0.0052, 0.5745], ["O", 0.3104, 0.6903, 0.5205], ["O", 0.22, 0.8449, 0.7722], ["O", 0.2748, 0.2582, 0.6767], ["O", 0.5842, 0.368, 0.8318], ["N", 0.0962, 0.7195, 0.5577], ["O", 0.0872, 0.6562, 0.4775], ["O", 0.0154, 0.755, 0.9391], ["O", 0.1866, 0.6829, 0.6914], ["O", 0.0938, 0.4341, 0.6814], ["Ti", 0.8622, 0.3837, 0.9257], ["N", 0.2727, 0.8246, 0.5944], ["Ti", 0.7722, 0.5414, 0.5024], ["Ti", 0.3206, 0.5625, 0.7805], ["Ti", 0.3959, 0.8256, 0.5331], ["O", 0.6911, 0.7304, 0.8989], ["N", 0.5175, 0.1841, 0.6375], ["Ti", 0.3635, 0.218, 0.6324], ["Ti", 0.8049, 0.5396, 0.7377], ["N", 0.2138, 0.2953, 0.5214], ["O", 0.7744, 0.3016, 0.8888], ["Ti", 0.318, 0.9695, 0.6016], ["O", 0.5041, 0.9097, 0.7069], ["Ti", 0.4993, 0.0513, 0.6695], ["O", 0.8508, 0.4454, 0.4702], ["Ti", 0.8697, 0.1918, 0.7808], ["Ti", 0.0644, 0.8667, 0.9101], ["O", 0.1186, 0.1302, 0.6849], ["O", 0.2363, 0.928, 0.6958], ["O", 0.9113, 0.8209, 0.4729], ["Ti", 0.1047, 0.8603, 0.5816], ["Ti", 0.9264, 0.7969, 0.74], ["Ti", 0.7028, 0.2912, 0.7047], ["O", 0.6396, 0.7878, 0.6407], ["O", 0.4091, 0.4526, 0.7973], ["O", 0.4533, 0.9805, 0.8985], ["O", 0.0144, 0.6358, 0.8451], ["O", 0.983, 0.4688, 0.912], ["O", 0.3677, 0.7549, 0.6648], ["Ti", 0.9791, 0.1466, 0.7044], ["O", 0.3808, 0.9222, 0.9819], ["O", 0.5906, 0.0823, 0.9786], ["Ti", 0.7534, 0.0511, 0.6897], ["Ti", 0.6852, 0.7809, 0.9502], ["O", 0.3395, 0.0655, 0.6498], ["Ti", 0.5721, 0.335, 0.626], ["O", 0.2578, 0.6274, 0.8212], ["O", 0.7547, 0.8822, 0.573], ["Ti", 0.4629, 0.2743, 0.8468], ["O", 0.5765, 0.7001, 0.7071], ["Ti", 0.6206, 0.3578, 0.5389], ["Ti", 0.2121, 0.6206, 0.556], ["Ti", 0.6057, 0.9435, 0.7474], ["Ti", 0.5046, 0.7961, 0.6706], ["O", 0.611, 0.906, 0.8483], ["Ti", 0.1589, 0.8134, 0.7252], ["O", 0.5626, 0.8632, 0.9543], ["O", 0.3799, 0.3979, 0.4714], ["O", 0.7702, 0.4586, 0.552], ["O", 0.9652, 0.3183, 0.5563], ["O", 0.9705, 0.9385, 0.6053], ["O", 0.1877, 0.1781, 0.9682], ["O", 0.608, 0.0899, 0.7108], ["Ti", 0.875, 0.6058, 0.8317], ["Ti", 0.9287, 0.4227, 0.6777], ["Ti", 0.4764, 0.0021, 0.951], ["O", 0.3939, 0.1378, 0.9528], ["O", 0.7862, 0.8742, 0.9678], ["Ti", 0.1557, 0.6686, 0.8578], ["O", 0.1553, 0.3065, 0.6108], ["O", 0.3814, 0.3419, 0.9789], ["O", 0.1292, 0.0819, 0.4882], ["O", 0.4821, 0.9278, 0.6311], ["Ti", 0.4994, 0.0055, 0.8489], ["O", 0.5601, 0.4498, 0.5849], ["N", 0.5931, 0.2909, 0.7468], ["O", 0.0032, 0.1898, 0.7554], ["O", 0.4919, 0.584, 0.6432], ["N", 0.047, 0.7074, 0.7458], ["O", 0.5345, 0.1532, 0.8579], ["O", 0.6474, 0.5361, 0.7608], ["O", 0.6727, 0.006, 0.643], ["O", 0.5607, 0.0476, 0.7841], ["O", 0.1982, 0.388, 0.9457], ["O", 0.7723, 0.4675, 0.9524], ["N", 0.3907, 0.9749, 0.5547], ["Ti", 0.3572, 0.3606, 0.5209], ["O", 0.7952, 0.7285, 0.8265], ["O", 0.476, 0.4799, 0.7229], ["O", 0.8728, 0.0851, 0.816], ["Ti", 0.1148, 0.3499, 0.5584], ["O", 0.2751, 0.6021, 0.6088], ["O", 0.6063, 0.8192, 0.7747], ["Ti", 0.7349, 0.3702, 0.8456], ["O", 0.6171, 0.459, 0.4999], ["O", 0.2355, 0.0732, 0.7574], ["N", 0.6046, 0.0718, 0.5663], ["Ti", 0.5005, 0.1669, 0.7566], ["O", 0.8877, 0.6327, 0.5182], ["O", 0.5286, 0.8052, 0.5647], ["O", 0.0997, 0.8094, 0.637], ["O", 0.604, 0.0745, 0.4853], ["O", 0.7388, 0.1966, 0.6605], ["Ti", 0.4235, 0.5028, 0.6021], ["O", 0.8825, 0.4307, 0.626], ["O", 0.2394, 0.8863, 0.5056], ["O", 0.3575, 0.4857, 0.5525], ["N", 0.4916, 0.279, 0.5359], ["O", 0.7935, 0.503, 0.8579], ["Ti", 0.9756, 0.8896, 0.6594], ["O", 0.9282, 0.8747, 0.7856]]}, "definitions": "The barrier for holes is the channel's valence edge less the insulator's, and that for electrons is the insulator's conduction edge less the channel's. By our own rule, the glass's valence edge passes over one filled level for every 20 anions, which in oxides usually puts it 0.2 to 0.7 eV under the highest, and with nitrogen can put it further. Its conduction edge passes over up to as many empty levels that are spread over fewer than ten atoms.", "run_times": ["r²SCAN and HSE06 on the channel's crystal in our DFT code (8 atoms): 52 s on 16 vCPUs (AMD EPYC).", "melt, quench and vibrations of the glass with PET-MAD, 6 runs (105 atoms): 2,280 to 2,873 s each on 4 vCPUs (AMD EPYC).", "r²SCAN relaxation of the glass in our DFT code, 6 runs (105 atoms): 161 to 489 s each on 16 vCPUs (AMD EPYC).", "levels of the glass in our DFT code, once with HSE06 and twice with dielectric-dependent PBE0, 6 runs (105 atoms): 326 to 529 s each on 16 vCPUs (AMD EPYC, Intel Xeon).", "melt and quench of the insulator on the channel with PET-MAD, 10 runs (259 atoms): 923 to 1,930 s each on 16 vCPUs (AMD EPYC).", "r²SCAN relaxation of the stack in our DFT code, 10 runs (259 atoms): 457 to 975 s each on 16 vCPUs (Intel Xeon)."]}